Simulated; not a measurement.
{"film": "amorphous Ga₂O₃", "defect": "one Cl in place of an O", "series": "Cl atoms in place of O in amorphous Ga₂O₃, from site to site", "method": "Plane-wave PAW DFT in our DFT code, at the one k-point (¼, ¼, ¼) and at the film's own fixed lattice. r²SCAN found the structures, with the middle of a smooth cutoff at 330 eV in the searches and then at 540 eV. HSE06, DD-PBE0 and HISS are single points at those structures, at 510 eV. DD-PBE0 has 1/ε∞ = 0.307 of exact exchange, by the film's calculated ε∞, and HISS is a double range-separated hybrid. An even number of electrons was relaxed without spin, and then tested for a lower magnetic state in r²SCAN, but not in the hybrids. \"HSE06, relaxed\" is no single point, but has each structure converged again in HSE06. At each charge DFT relaxed starting structures about the site. Where a first round of those gave a form of the wanted sort, with an even number of electrons, a learned potential proposed more. The lowest form of that sort was taken, which needn't be the lowest in the cell. Where hops were searched, it then settled, step by step, into any lower minimum that it reaches with its charge kept, either over less than 0.2 eV or, if that minimum is no hop away, by a way no higher than its lowest hop. The film wasn't annealed about it. At +1 it's the ion Cl⁻ at the chosen O's site, or within 2.5 Å of it. At −1, r²SCAN searched for a form that traps two further electrons on metals, of which one lies within 4.2 Å of that site or of the ion. Where there is none, or the level (+1/−1) lies over the conduction edge, it's a shallow donor as far as this search shows, and any such trap is at most metastable. Its starts had the ion at or beside its site, so that form and level are for an ion that has had no time to diffuse away. Parting into a neutral vacancy and a distant ion is often lower, and is estimated apart, where both were calculated. That adds the vacancy's formation energy to that of the added ion that is its cell's lowest in r²SCAN, with no interaction or barrier. Charge 0 wasn't searched, since all three traps of one electron that we tested gave it to the band in a larger cell. A formation energy has the Fermi level at the same method's conduction edge, counts Cl from ½Cl₂ and O from ½O₂ at rest, and has Kumagai and Oba's correction for a charge's images. A level (q/q′) is the Fermi level at which those charges' lowest forms tie. Unless they say otherwise, levels are counted from the same method's conduction edge in the perfect cell, with its atoms at rest, so a positive one is in the band. The valence edge is that cell's highest filled level, and a level under it means that the holes would rather be in the band. Two charges' forms may lie at different places, and what is calculated from both then includes the energy of that move. The edges are from a 2×2×2 mesh through Γ. Electrons that spread over more than a quarter of the atoms are the band's, and give no value. Atoms' charges and spins, lengths and harmonic wavenumbers are r²SCAN's, the last with all but the defect's own atoms held. A free energy adds the ideal gases, those atoms' modes and an O₂'s spin states, less the chosen O's three modes for each O of the film that those atoms include or replace, and no other change in the film's vibrations or edges. To see whether the glass itself had relaxed, each of r²SCAN's forms was undone and relaxed, which can miss a gain. A form one hop away wasn't, and may include one. It's the end of a hop that was recorded, and others may end lower. In, Ga and Zn count as bonded to O, F or N within 2.65, 2.35 and 2.5 Å, and to Cl within 0.35 more. Two anions are bonded within 2.1 Å, or 2.3 with Cl. A metal's count of O leaves out an added O₂. Its bond to O is broken or made if it passes that length by 0.15 Å on both sides. Coordinates are in Å from the middle of the defect's anions, or from the O that has most of a lone hole, as are a form's distances to the chosen site and to other forms. The film's change leaves out any atom that is added or taken out, with its bonds.", "film's_making": "The film is modelled by 8 cubic, periodic and stoichiometric cells of 180 atoms, with no surface and no hydrogen of their own. A learned potential cooled each from a melt, at 10 K/ps from 1,900 to 700 K, at no pressure. r²SCAN relaxed the cells to zero pressure, though a cube keeps a shear stress of about 1 GPa, and aged them: it put a vacancy (neutral, and +2) or a proton at each O, or a hydride beside each metal atom, relaxed, undid that and relaxed again, and kept any form that was over 0.04 eV lower with no O–O or metal–metal bond. A wider search can still find lower ones. A sputtered or ALD film isn't made so, and its structure may differ.", "known_errors": "At 30 sites of ten such defects in three compositions, r²SCAN's search was repeated with up to twice the starts and other random shakes. Of their 55 forms, 51 kept their energy within 0.05 eV. The other four differed by 0.3 to 0.5 eV (20 to 35% of r²SCAN's mean gap), two each way, so a search can miss a lower form. The two that fell were among the five traps beside F or Cl, so the level (+1/−1) may well be too high, there by 0.15 eV. In cells four times as large, relaxed again in r²SCAN at the lower cutoff and with no new search, 55 formation energies moved by 0.13 eV, and 39 levels by 0.12 (root mean squares; both about 9% of that gap). Those of charged added O, of two holes and of two trapped electrons moved by up to 0.5. At the same structures, 16 r²SCAN levels differed in VASP by 0.04 eV, and 47 formation energies by 0.08 (root mean squares; 3 and 6% of that gap). At 15 sites this defect's formation energy at +1 was higher there, by 0.13 eV (9%) on average, for a reason that we haven't traced. From each method's conduction edge, 27 two-electron levels of added O, and of N, F or Cl in an O's place, lay on average 0.60 eV higher in r²SCAN than in the RPA with G₀W₀'s edge, and 0.42 higher in HSE06 (20 and 14% of G₀W₀'s gap). DD-PBE0's and HISS's differed from the RPA's by 2 and 4% of it (root mean squares).", "lab_check": "No energy or level of this defect in an amorphous film was compared with a measurement, so those and their trends with composition are unchecked. In crystals, the enthalpies of making ZnCl₂, GaCl₃ and InCl₃ from their metals' oxides and Cl₂, with O₂ given off, were compared with measured ones, at 298 K and with r²SCAN's harmonic modes. HSE06's were 0.06 eV off for each Cl (a root mean square; 25% of these small enthalpies), within our bar of 0.2 eV, r²SCAN's 28%, DD-PBE0's 24% and HISS's 9%. HSE06's changes between metals were off by 12% of the measured changes, within our bar of 50%. None has dispersion, which would lower these open crystals, so errors may cancel there. HSE06's gap of amorphous InGaZnO₄ is 21% under measured ones, and DD-PBE0's and HISS's are 8 to 9% over.", "cell": {"atoms": "Ga72 O108", "side_Å": 12.8, "film's_density_g/cm³": 5.26}, "site": "cell 7, site 179 (Ga3), an O that was chosen at random, apart from its cell's others", "that_O_in_the_perfect_film": {"its_metals_(and_how_many_O_each_has)": "Ga at 1.86 Å (4 O), Ga at 1.86 Å (4 O), Ga at 1.89 Å (4 O)", "Bader_charge_e": -1.34, "electron's_potential_energy_over_the_mean_at_O_eV": -0.25, "atoms_within_3.5_Å_of_it_xyz": "O 0.00 0.00 0.00; Ga -0.93 -1.32 -0.91; Ga 1.11 1.44 -0.35; Ga -0.41 -0.43 1.80; O -1.05 -0.31 -2.51; O -1.38 -1.94 1.38; O 1.29 -0.26 2.42; O 2.67 0.71 0.31; Ga 2.47 -1.11 0.82; O 1.63 1.34 -2.14; O -2.75 -1.13 -0.69; O 1.22 -2.55 1.20; O -1.59 0.74 2.56; O -0.41 -3.06 -0.87; O 0.88 3.06 0.60; O -0.81 2.81 -1.45; Ga 0.38 0.60 -3.23; O -2.95 1.56 -0.18"}, "cell's_gap_eV": {"r²SCAN": 2.29, "HSE06": 3.44, "DD-PBE0": 4.74, "HISS": 4.49, "HSE06, relaxed": 3.46}, "calculated_static_permittivity_in_the_correction": 11.1, "charges": [{"charge": "+1", "starting_structures": "23", "it_is": "a chloride ion", "its_anions": [{"atom": "Cl", "its_metals_(and_how_many_O_each_has)": "Ga at 2.30 Å (4 O), Ga at 2.35 Å (4 O)", "Bader_charge_e": -0.64}], "from_the_chosen_site_Å": 1.2, "film's_change": {"furthest_move": "Ga by 1.56 Å", "move_over_0.5_Å": "9 Ga and 13 O", "bonds_broken": "12 Ga–O", "bonds_made": "12 Ga–O"}, "atoms_within_3.5_Å_xyz": "Cl 0.00 0.00 0.00; Ga 0.60 -1.52 1.62; Ga 2.07 0.89 0.66; O -2.27 1.01 -1.00; Ga 1.65 0.13 -2.32; Ga -2.62 0.82 0.86; O 2.78 -0.17 -0.75; O -0.23 -0.42 2.87; O -1.82 -1.91 -1.35; O 2.28 -0.51 1.86; O 0.94 1.84 -2.20; O 1.47 2.64 0.45; O 0.33 -1.04 -2.87; O -0.64 -2.80 1.12; O -1.81 1.96 2.07; O -3.00 -0.98 1.21; Ga -2.54 -0.41 -2.26", "its_own_atoms'_wavenumbers_cm⁻¹": [329, 259, 172], "formation_energy_eV": {"r²SCAN": 2.97, "HSE06": 3.39, "DD-PBE0": 3.96, "HISS": 4.06, "HSE06, relaxed": 3.39}, "of_which_the_images'_correction_in_r²SCAN_eV": 0.14, "to_add_for_a_free_energy_eV": {"against": "1 bar of Cl₂ and 0.2 bar of O₂"}}, {"charge": "−1", "starting_structures": "48, of which 14 shared their charge with a band, or had no bond to hold it", "it_is": "a chloride ion, with two electrons trapped near it", "its_anions": [{"atom": "Cl", "its_metals_(and_how_many_O_each_has)": "Ga at 2.24 Å (4 O), Ga at 2.34 Å (2 O)", "Bader_charge_e": -0.65}], "trapped_electrons": {"of_the_highest_filled_level": "Ga with 3 O has 20% (and gains 0.57 e), Ga with 2 O has 19% (and gains 0.67 e)", "closest_of_those_metals": "Ga–Ga at 2.31 Å, against 3.09 in the perfect film"}, "from_the_chosen_site_Å": 1.02, "film's_change": {"furthest_move": "O by 1.40 Å", "move_over_0.5_Å": "9 O and 5 Ga", "bonds_broken": "7 Ga–O", "bonds_made": "6 Ga–O"}, "atoms_within_3.5_Å_xyz": "Cl 0.00 0.00 0.00; Ga 0.55 -1.40 1.66; Ga 1.85 1.18 -0.82; O -2.48 1.03 -0.81; O -0.34 -0.30 2.89; O -1.99 -1.79 -1.28; O -0.75 -2.66 1.15; Ga -2.69 0.93 1.02; O -0.02 -0.89 -2.95; O -0.32 2.43 -1.89; O 1.51 2.71 0.23; O 2.27 -0.75 1.99; Ga 1.24 0.48 -2.94; Ga -0.53 -2.45 -2.13; O 3.30 0.18 -0.31; Ga -2.69 -0.25 -2.19", "its_own_atoms'_wavenumbers_cm⁻¹": [328, 254, 130], "trapped_electrons'_Kohn–Sham_level_from_the_conduction_edge_eV": {"r²SCAN": -1.18, "HSE06": -1.95, "DD-PBE0": -3.1, "HISS": -2.65, "HSE06, relaxed": -1.96}, "formation_energy_eV": {"r²SCAN": 3.86, "HSE06": 3.77, "DD-PBE0": 3.24, "HISS": 3.58, "HSE06, relaxed": 3.73}, "of_which_the_images'_correction_in_r²SCAN_eV": 0.07, "to_add_for_a_free_energy_eV": {"against": "1 bar of Cl₂ and 0.2 bar of O₂"}}], "between_the_charges'_forms_in_r²SCAN_Å": {"+1 and −1": 0.2}, "levels_from_the_conduction_edge_eV": {"(+1/−1)": {"r²SCAN": 0.45, "HSE06": 0.19, "DD-PBE0": -0.36, "HISS": -0.24, "HSE06, relaxed": 0.17}}, "stablest_of_these_charges_at_the_conduction_edge,_before_any_hop": {"r²SCAN": "+1", "HSE06": "+1", "DD-PBE0": "−1", "HISS": "−1", "HSE06, relaxed": "+1"}, "those_methods_agree_on_it": false, "notes": ["At charge +1, this is the form into which it settled while its hops were searched, 0.29 eV under the first search's lowest in r²SCAN. ", "At charge +1, the film doesn't go back once the defect is undone, but in r²SCAN stays 0.52 eV over where it began.", "At charge −1, the film doesn't go back once the defect is undone, but in r²SCAN stays 0.33 eV over where it began.", "In r²SCAN, HSE06 and relaxed HSE06 it's a shallow donor here, unless the ion can leave its site behind, and this form at −1 is at most metastable."], "note_on_the_runs": "A run of rough relaxations has up to four, with the time of all and the steps of the longest.", "run_times": ["rough r²SCAN relaxations of a search, in our DFT code, 42 runs (180 atoms): 113 to 3,017 s each on 4 vCPUs (AMD EPYC, Intel Xeon).", "relaxations with a learned potential, and not DFT (180 atoms): 6 s on one shared H100.", "r²SCAN relaxation and single point, in our DFT code, 6 runs (180 atoms): 123 to 663 s each on 8 vCPUs (AMD EPYC, Intel Xeon).", "single points in HSE06, DD-PBE0, HISS, with the search for lower states, in our DFT code, 2 runs (180 atoms): 707 to 1,097 s each on 16 vCPUs (AMD EPYC, Intel Xeon).", "HSE06 relaxation and single point, in our DFT code, 2 runs (180 atoms): 469 to 1,667 s each on 16 vCPUs (AMD EPYC, Intel Xeon).", "r²SCAN force constants by finite differences, in our DFT code, 4 runs (180 atoms): 138 to 298 s each on 8 vCPUs (AMD EPYC, Intel Xeon).", "the molecule Cl₂ in each method, with its modes, in our DFT code (2 atoms): 120 s on 8 vCPUs (AMD EPYC).", "the molecule O₂ in each method, in our DFT code (2 atoms): 46 s on one H200.", "single points in HSE06, DD-PBE0, HISS, with the search for lower states, in our DFT code (180 atoms): 41 s on one H100.", "HSE06 relaxation and single point, in our DFT code (180 atoms): 22 s on one H100.", "rough r²SCAN relaxations of a search, in our DFT code (180 atoms): 12 s on one H200.", "r²SCAN relaxation and single point, in our DFT code (180 atoms): 14 s on one H200.", "single points in HSE06, DD-PBE0, HISS, with the search for lower states, in our DFT code (180 atoms): 50 s on one H200.", "HSE06 relaxation and single point, in our DFT code (180 atoms): 19 s on one H200.", "single points in r²SCAN, HSE06, DD-PBE0, HISS, with the search for lower states, in our DFT code (180 atoms): 116 s on one H200.", "single points in HSE06, with the search for lower states, in our DFT code (180 atoms): 36 s on one H200."]}